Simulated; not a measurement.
{"formula": "V5RhGe2", "space_group": "P-4m2", "property": "optical response and colour of a metal", "method": {"name": "r²SCAN", "program": "dft", "known_error": "In our tests on 21 metals, its reflectance near 633 nm missed the measured one by 4 percentage points in the median, but by 19 to 28 in copper, TiN and AuAl₂, and in an earlier test by 38 in VN."}, "notes": ["The spectrum is that of independent particles, without local fields or spin–orbit coupling. The free electrons' damping isn't calculated, but taken as 0.1 eV. The transitions between bands are smeared by 0.1 eV, and their lifetimes, which would smooth peaks and dips, are left out.", "A reflectance is a flat surface's at normal incidence, and the colour is that of its mirror reflection in daylight. They and ε are means over polarisations. The film is free-standing and has that mean ε, and the sunlight is AM1.5G. The sphere is far smaller than the wavelength, and a value for a range is a mean over photon energy.", "The lowest plasmon is taken as the first energy at which ε₁ rises through zero with an ε₂ under 2, or under 5 if that zero is sharp. The strongest peak of energy loss can lie far higher. Over 8 eV ε₁ often grazes zero, so the plasmon can be many eV wide, and another zero could have counted. Its energy hasn't been tested against measurement."], "structure": {"cell": {"a": 4.707, "c": 4.781}, "sites": [["V", "1a", 0, 0, 0], ["V", "4k", 0.2517, 0.5, 0.2464], ["Rh", "1d", 0, 0, 0.5], ["Ge", "2g", 0, 0.5, 0.7565]], "relaxed_in": "r²SCAN", "starting_structure": "a guess, made by putting other elements into another crystal's structure, and relaxing or resizing it with learned potentials"}, "values": {"unscreened_plasma_energy_of_free_electrons_eV": 3.5, "least_unscreened_plasma_energy_over_polarisations_eV": 3.41, "polarisation_of_plasmon_and_onset": "none, as they are those of the mean ε", "lowest_plasmon_eV": 20.52, "interband_onset_eV": null, "reflectance_percent": {"450 nm": 59, "550 nm": 61, "633 nm": 63, "650 nm": 64}, "permittivity_at_633_nm": {"ε1": -5.3, "ε2": 30}, "interband_ε2": {"0.5 eV": 65, "0.75 eV": 46, "1 eV": 50, "1.25 eV": 53, "1.5 eV": 47, "2 eV": 29, "3 eV": 17, "5 eV": 8.9}, "plasmonic_quality_−ε1/ε2_at_633_nm": 0.17, "colour_CIELAB": {"L*": 83, "a*": 0, "b*": 3, "C*": 3}, "sunlight_absorbed_by_an_opaque_piece_percent": 37, "daylight_through_a_10_nm_film_percent": 15, "width_of_hyperbolic_range_eV": 0.0, "absorption_of_a_small_sphere_in_water_um2_per_um3": {"400 to 700 nm": 12, "700 to 1350 nm": 2.9}, "mean_interband_ε2_from_800_to_2500_nm": 51}, "ground_state": {"method": "r²SCAN", "program": "dft", "energy_above_hull_meV_per_atom": 0, "magnetic_order": "none"}, "notes_on_the_results": {"notes": ["The free electrons' plasma energy is 3.50 eV (3.5 across c and 3.4 along c). The mean ε₁ first rises through zero at 0.63 eV, but with an ε₂ of 59 that is too damped to count as a plasmon. The lowest zero that is sharp, or has little loss, is the plasmon at 20.52 eV.", "The mean ε₂ of the transitions between bands is already over 1 at 0.3 eV, the lowest energy that is looked at, so no onset is given. A clear window, in which it stays under 1 just above the plasmon, is looked for only where the plasmon lies under 5 eV.", "The absorption of a small sphere of it in water has no strong, clear peak between 0.5 and 5 eV, but rises to 59 μm² per μm³ by 5 eV. The sphere's plasmon needs ε₁ near −3.5 and a small ε₂.", "From 3.09 eV to 3.60 eV, ε₁ is negative for one polarisation and positive for another, and that is the widest of several such stretches. But to count as hyperbolic it has to be larger in size than ε₂ in both, and no such range is 0.05 eV wide. Within that stretch it comes nearest at 3.40 eV, where ε is −4.7 + 18i across c and 1.4 + 17i along c."]}, "run_times": {"this_property": ["r²SCAN single point with independent-particle optics (8 atoms, 588 k-points, 64 empty bands): 15 min on 4 vCPUs (AMD EPYC)."]}}